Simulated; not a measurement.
{"series": "Ions by the loss of Cl from HfClₙBr, in the gas", "what_changes": "the number of Cl ligands, n", "about": "These values are gathered from the members' own records, and the series may have further members that aren't given here. A pair of members is compared in the methods that have both. The methods disagree on it if two put it in opposite orders, each by more than any stated margin, and it's otherwise too close to tell if one is within that margin. Signs are counted likewise. A percentage is null where the mean size is within the margin. Agreement between methods doesn't show that they're right.", "quantities": [{"quantity": "the threshold at 0 K of dissociative attachment, with the electron on what is lost, in eV", "methods_and_checks": ["A threshold is the least energy that an electron has to bring for the parts at rest, with no barrier or resonance calculated, and a negative one means that the step gives out energy. Single points in PySCF, in a triple-zeta basis with diffuse functions (quadruple zeta for CCSD(T)), on ωB97X-D3(BJ) structures, with a shared spin–orbit shift and, unless the value is vertical, zero-point energy. A member may never have been made. Each ion has the lowest form that any start reached. Other isomers weren't searched for, and may lie lower. Thresholds of attachment aren't checked against measurements."], "members": [{"member": "e⁻ + HfClBr → HfBr + Cl⁻", "note": "In ωB97M-V, HfClBr is a mixture of spins (⟨S²⟩ is 0.17, against 0.00 for a pure singlet), and no energy is corrected for that. In the reference determinant of B2GP-PLYP-D3(BJ), HfBr is a mixture of spins (⟨S²⟩ is 0.94, against 0.75 for a pure doublet), which makes B2GP-PLYP-D3(BJ) less sure.", "ωB97M-V": 1.71, "PBE0-D3(BJ)": 1.77, "r²SCAN-D4": 1.86, "B2GP-PLYP-D3(BJ)": 1.77, "CCSD(T)": 1.67}, {"member": "e⁻ + HfCl2Br → HfClBr + Cl⁻", "note": "In ωB97M-V, HfClBr is a mixture of spins (⟨S²⟩ is 0.17, against 0.00 for a pure singlet), and no energy is corrected for that.", "ωB97M-V": 1.46, "PBE0-D3(BJ)": 1.71, "r²SCAN-D4": 1.84, "B2GP-PLYP-D3(BJ)": 1.7, "CCSD(T)": 1.58}, {"member": "e⁻ + HfCl3Br → HfCl2Br + Cl⁻", "ωB97M-V": 1.63, "PBE0-D3(BJ)": 1.66, "r²SCAN-D4": 1.67, "B2GP-PLYP-D3(BJ)": 1.75, "CCSD(T)": 1.67}], "agreement": {"margin": 0.05, "all methods": {"on_each_member's_sign": {"agree": 3, "disagree": 0}, "on_each_pair's_order": {"agree": 0, "disagree": 1, "too_close_to_tell": 2}}, "PBE0-D3(BJ) against ωB97M-V": {"on_each_member's_sign": {"agree": 3, "disagree": 0}, "on_each_pair's_order": {"agree": 2, "disagree": 0, "too_close_to_tell": 1}, "mean_difference": 0.113, "mean_absolute_difference_as_percent_of_the_mean_size": 7.1, "mean_absolute_difference_in_changes_between_members_as_percent_of_their_mean_size": 88.0}, "r²SCAN-D4 against ωB97M-V": {"on_each_member's_sign": {"agree": 3, "disagree": 0}, "on_each_pair's_order": {"agree": 1, "disagree": 1, "too_close_to_tell": 1}, "mean_difference": 0.19, "mean_absolute_difference_as_percent_of_the_mean_size": 11.9, "mean_absolute_difference_in_changes_between_members_as_percent_of_their_mean_size": 136.0}, "B2GP-PLYP-D3(BJ) against ωB97M-V": {"on_each_member's_sign": {"agree": 3, "disagree": 0}, "on_each_pair's_order": {"agree": 1, "disagree": 0, "too_close_to_tell": 2}, "mean_difference": 0.14, "mean_absolute_difference_as_percent_of_the_mean_size": 8.8, "mean_absolute_difference_in_changes_between_members_as_percent_of_their_mean_size": 72.0}, "CCSD(T) against ωB97M-V": {"on_each_member's_sign": {"agree": 3, "disagree": 0}, "on_each_pair's_order": {"agree": 2, "disagree": 0, "too_close_to_tell": 1}, "mean_difference": 0.04, "mean_absolute_difference_as_percent_of_the_mean_size": 4.2, "mean_absolute_difference_in_changes_between_members_as_percent_of_their_mean_size": 64.0}}}, {"quantity": "the threshold at 0 K of dissociative ionisation, in eV", "methods_and_checks": ["A threshold is the least energy that an electron has to bring for the parts at rest, with no barrier or resonance calculated, and a negative one means that the step gives out energy. Single points in PySCF, in a triple-zeta basis with diffuse functions (quadruple zeta for CCSD(T)), on ωB97X-D3(BJ) structures, with a shared spin–orbit shift and, unless the value is vertical, zero-point energy. A member may never have been made. Each ion has the lowest form that any start reached. Other isomers weren't searched for, and may lie lower. The check that follows covers only the members that are marked as within it. On 16 measured thresholds of dissociative ionisation (of halomethanes, three hydrides and three carbonyls), ωB97M-V is off by a mean of 0.25 eV (2.1%), which passes the limit of 3% that was set beforehand, as do its trends."], "members": [{"member": "e⁻ + HfClBr → HfBr⁺ + Cl + 2 e⁻", "note": "In ωB97M-V, HfClBr is a mixture of spins (⟨S²⟩ is 0.17, against 0.00 for a pure singlet), and no energy is corrected for that. In ωB97M-V, HfBr⁺ is a mixture of spins (⟨S²⟩ is 0.40, against 0.00 for a pure singlet), and no energy is corrected for that.", "ωB97M-V": 12.23, "PBE0-D3(BJ)": 12.13, "r²SCAN-D4": 12.19, "B2GP-PLYP-D3(BJ)": 12.17, "CCSD(T)": 12.2}, {"member": "e⁻ + HfCl2Br → HfClBr⁺ + Cl + 2 e⁻", "ωB97M-V": 12.66, "PBE0-D3(BJ)": 12.58, "r²SCAN-D4": 12.7, "B2GP-PLYP-D3(BJ)": 12.6, "CCSD(T)": 12.66}, {"member": "e⁻ + HfCl3Br → HfCl2Br⁺ + Cl + 2 e⁻", "ωB97M-V": 12.94, "PBE0-D3(BJ)": 12.86, "r²SCAN-D4": 12.95, "B2GP-PLYP-D3(BJ)": 12.93, "CCSD(T)": 12.93}], "agreement": {"margin": 0.05, "all methods": {"on_each_member's_sign": {"agree": 3, "disagree": 0}, "on_each_pair's_order": {"agree": 3, "disagree": 0}}, "PBE0-D3(BJ) against ωB97M-V": {"on_each_member's_sign": {"agree": 3, "disagree": 0}, "on_each_pair's_order": {"agree": 3, "disagree": 0}, "mean_difference": -0.0867, "mean_absolute_difference_as_percent_of_the_mean_size": 0.7, "mean_absolute_difference_in_changes_between_members_as_percent_of_their_mean_size": 2.8}, "r²SCAN-D4 against ωB97M-V": {"on_each_member's_sign": {"agree": 3, "disagree": 0}, "on_each_pair's_order": {"agree": 3, "disagree": 0}, "mean_difference": 0.00333, "mean_absolute_difference_as_percent_of_the_mean_size": 0.2, "mean_absolute_difference_in_changes_between_members_as_percent_of_their_mean_size": 11.3}, "B2GP-PLYP-D3(BJ) against ωB97M-V": {"on_each_member's_sign": {"agree": 3, "disagree": 0}, "on_each_pair's_order": {"agree": 3, "disagree": 0}, "mean_difference": -0.0433, "mean_absolute_difference_as_percent_of_the_mean_size": 0.3, "mean_absolute_difference_in_changes_between_members_as_percent_of_their_mean_size": 7.0}, "CCSD(T) against ωB97M-V": {"on_each_member's_sign": {"agree": 3, "disagree": 0}, "on_each_pair's_order": {"agree": 3, "disagree": 0}, "mean_difference": -0.0133, "mean_absolute_difference_as_percent_of_the_mean_size": 0.1, "mean_absolute_difference_in_changes_between_members_as_percent_of_their_mean_size": 4.2}}}, {"quantity": "the threshold at 0 K of dissociative attachment, with the electron on what remains, in eV", "methods_and_checks": ["A threshold is the least energy that an electron has to bring for the parts at rest, with no barrier or resonance calculated, and a negative one means that the step gives out energy. Single points in PySCF, in a triple-zeta basis with diffuse functions (quadruple zeta for CCSD(T)), on ωB97X-D3(BJ) structures, with a shared spin–orbit shift and, unless the value is vertical, zero-point energy. A member may never have been made. Each ion has the lowest form that any start reached. Other isomers weren't searched for, and may lie lower. Thresholds of attachment aren't checked against measurements."], "members": [{"member": "e⁻ + HfClBr → HfBr⁻ + Cl", "note": "In ωB97M-V, HfClBr is a mixture of spins (⟨S²⟩ is 0.17, against 0.00 for a pure singlet), and no energy is corrected for that.", "ωB97M-V": 4.75, "PBE0-D3(BJ)": 4.58, "r²SCAN-D4": 4.65, "B2GP-PLYP-D3(BJ)": 4.71, "CCSD(T)": 4.61}, {"member": "e⁻ + HfCl2Br → HfClBr⁻ + Cl", "ωB97M-V": 3.74, "PBE0-D3(BJ)": 3.92, "r²SCAN-D4": 4.14, "B2GP-PLYP-D3(BJ)": 3.81, "CCSD(T)": 3.71}, {"member": "e⁻ + HfCl3Br → HfCl2Br⁻ + Cl", "ωB97M-V": 3.86, "PBE0-D3(BJ)": 3.97, "r²SCAN-D4": 4.13, "B2GP-PLYP-D3(BJ)": 3.91, "CCSD(T)": 3.73}], "agreement": {"margin": 0.05, "all methods": {"on_each_member's_sign": {"agree": 3, "disagree": 0}, "on_each_pair's_order": {"agree": 2, "disagree": 0, "too_close_to_tell": 1}}, "PBE0-D3(BJ) against ωB97M-V": {"on_each_member's_sign": {"agree": 3, "disagree": 0}, "on_each_pair's_order": {"agree": 2, "disagree": 0, "too_close_to_tell": 1}, "mean_difference": 0.04, "mean_absolute_difference_as_percent_of_the_mean_size": 3.7, "mean_absolute_difference_in_changes_between_members_as_percent_of_their_mean_size": 34.7}, "r²SCAN-D4 against ωB97M-V": {"on_each_member's_sign": {"agree": 3, "disagree": 0}, "on_each_pair's_order": {"agree": 2, "disagree": 0, "too_close_to_tell": 1}, "mean_difference": 0.19, "mean_absolute_difference_as_percent_of_the_mean_size": 6.2, "mean_absolute_difference_in_changes_between_members_as_percent_of_their_mean_size": 49.5}, "B2GP-PLYP-D3(BJ) against ωB97M-V": {"on_each_member's_sign": {"agree": 3, "disagree": 0}, "on_each_pair's_order": {"agree": 3, "disagree": 0}, "mean_difference": 0.0267, "mean_absolute_difference_as_percent_of_the_mean_size": 1.3, "mean_absolute_difference_in_changes_between_members_as_percent_of_their_mean_size": 10.9}, "CCSD(T) against ωB97M-V": {"on_each_member's_sign": {"agree": 3, "disagree": 0}, "on_each_pair's_order": {"agree": 2, "disagree": 0, "too_close_to_tell": 1}, "mean_difference": -0.1, "mean_absolute_difference_as_percent_of_the_mean_size": 2.4, "mean_absolute_difference_in_changes_between_members_as_percent_of_their_mean_size": 10.9}}}]}